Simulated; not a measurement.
{"series": "Core levels after a step on AlN(10-10), with one NH₂ on each top Al and one H on each top N: first AlMe₂(OiPr) monomer binds at N–H and loses Me as CH₄; and in this step HY replaces the grafted group's Me with Y, releasing CH₄", "what_changes": "the molecule HY", "about": "These values are gathered from the members' own records, and the series may have further members that aren't given here. A pair of members is compared in the methods that have both. The methods disagree on it if two put it in opposite orders, each by more than any stated margin, and it's otherwise too close to tell if one is within that margin. Signs are counted likewise. A percentage is null where the mean size is within the margin. Agreement between methods doesn't show that they're right.", "quantities": [{"quantity": "Al 2p3/2 binding energy from the clean face's vacuum level, in eV", "methods_and_checks": ["Plane-wave PAW DFT in VASP 6.6.1, as the difference of total energies with and without a core hole, corrected on a surface for the hole's periodic images. Each functional takes the same structure, which r²SCAN+rVV10 in our DFT code relaxed, mostly from a learned potential's proposal. Each element's binding energies are tied to one measured line, so the functionals' agreement on their size shows little, and it's their changes between members that test them. The runs have a frozen core, and on our test molecules r²SCAN's 2p shifts of Al, Si, P and S were on average 6 to 7% larger than all-electron PySCF's, by up to 0.6 eV, and some metals' were off by as large a share or more. A small shift whose initial- and final-state parts nearly cancel can be off by a larger one. A member with unlike atoms of an element gives the sort that its note names. Unless the quantity names an element, that atom can be of another element from one member to the next, as the one that binds comes first. Outside metals each face has its own zero, its vacuum level, so a change of binding energy between faces includes that of their potentials, and spectra wouldn't show it as it stands. Members can differ in their site and coverage, and their own records have the known errors."], "members": [{"member": "NH₃", "note": "2p3/2 of Al in C3H9AlNO, bonded to O and N, and to 2 N of the surface; its sort is unchecked against measurements", "r²SCAN": 77.71, "HSE06": 77.66, "PBEsol": 77.5}, {"member": "N₂H₄", "note": "2p3/2 of Al in C3H10AlN2O, bonded to O and N, and to 3 N of the surface; its sort is unchecked against measurements", "r²SCAN": 77.67, "HSE06": 77.61, "PBEsol": 77.43}], "agreement": {"margin": 0.1, "all methods": {"on_each_member's_sign": {"agree": 2, "disagree": 0}, "on_each_pair's_order": {"agree": 0, "disagree": 0, "too_close_to_tell": 1}}, "HSE06 against r²SCAN": {"on_each_member's_sign": {"agree": 2, "disagree": 0}, "on_each_pair's_order": {"agree": 0, "disagree": 0, "too_close_to_tell": 1}, "mean_difference": -0.055, "mean_absolute_difference_as_percent_of_the_mean_size": 0.1, "mean_absolute_difference_in_changes_between_members_as_percent_of_their_mean_size": null}, "PBEsol against r²SCAN": {"on_each_member's_sign": {"agree": 2, "disagree": 0}, "on_each_pair's_order": {"agree": 0, "disagree": 0, "too_close_to_tell": 1}, "mean_difference": -0.225, "mean_absolute_difference_as_percent_of_the_mean_size": 0.3, "mean_absolute_difference_in_changes_between_members_as_percent_of_their_mean_size": null}}}, {"quantity": "O 1s binding energy from the clean face's vacuum level, in eV", "methods_and_checks": ["Plane-wave PAW DFT in VASP 6.6.1, as the difference of total energies with and without a core hole, corrected on a surface for the hole's periodic images. Each functional takes the same structure, which r²SCAN+rVV10 in our DFT code relaxed, mostly from a learned potential's proposal. Each element's binding energies are tied to one measured line, so the functionals' agreement on their size shows little, and it's their changes between members that test them. The runs have a frozen core, and on our test molecules r²SCAN's 2p shifts of Al, Si, P and S were on average 6 to 7% larger than all-electron PySCF's, by up to 0.6 eV, and some metals' were off by as large a share or more. A small shift whose initial- and final-state parts nearly cancel can be off by a larger one. A member with unlike atoms of an element gives the sort that its note names. Unless the quantity names an element, that atom can be of another element from one member to the next, as the one that binds comes first. Outside metals each face has its own zero, its vacuum level, so a change of binding energy between faces includes that of their potentials, and spectra wouldn't show it as it stands. Members can differ in their site and coverage, and their own records have the known errors."], "members": [{"member": "NH₃", "note": "1s of O in C3H9AlNO, bonded to C and Al; its sort is unchecked against measurements", "r²SCAN": 535.37, "HSE06": 535.33, "PBEsol": 535.43}, {"member": "N₂H₄", "note": "1s of O in C3H10AlN2O, bonded to C and Al; its sort is unchecked against measurements", "r²SCAN": 535.18, "HSE06": 535.13, "PBEsol": 535.26}], "agreement": {"margin": 0.1, "all methods": {"on_each_member's_sign": {"agree": 2, "disagree": 0}, "on_each_pair's_order": {"agree": 1, "disagree": 0}}, "HSE06 against r²SCAN": {"on_each_member's_sign": {"agree": 2, "disagree": 0}, "on_each_pair's_order": {"agree": 1, "disagree": 0}, "mean_difference": -0.045, "mean_absolute_difference_as_percent_of_the_mean_size": 0.0, "mean_absolute_difference_in_changes_between_members_as_percent_of_their_mean_size": 5.3}, "PBEsol against r²SCAN": {"on_each_member's_sign": {"agree": 2, "disagree": 0}, "on_each_pair's_order": {"agree": 1, "disagree": 0}, "mean_difference": 0.07, "mean_absolute_difference_as_percent_of_the_mean_size": 0.0, "mean_absolute_difference_in_changes_between_members_as_percent_of_their_mean_size": 10.5}}}, {"quantity": "N 1s binding energy from the clean face's vacuum level, in eV", "methods_and_checks": ["Plane-wave PAW DFT in VASP 6.6.1, as the difference of total energies with and without a core hole, corrected on a surface for the hole's periodic images. Each functional takes the same structure, which r²SCAN+rVV10 in our DFT code relaxed, mostly from a learned potential's proposal. Each element's binding energies are tied to one measured line, so the functionals' agreement on their size shows little, and it's their changes between members that test them. The runs have a frozen core, and on our test molecules r²SCAN's 2p shifts of Al, Si, P and S were on average 6 to 7% larger than all-electron PySCF's, by up to 0.6 eV, and some metals' were off by as large a share or more. A small shift whose initial- and final-state parts nearly cancel can be off by a larger one. A member with unlike atoms of an element gives the sort that its note names. Unless the quantity names an element, that atom can be of another element from one member to the next, as the one that binds comes first. Outside metals each face has its own zero, its vacuum level, so a change of binding energy between faces includes that of their potentials, and spectra wouldn't show it as it stands. Members can differ in their site and coverage, and their own records have the known errors."], "members": [{"member": "NH₃", "note": "1s of N in C3H9AlNO, bonded to 2 H and Al; its sort is unchecked against measurements", "r²SCAN": 401.83, "HSE06": 401.85, "PBEsol": 401.84}, {"member": "N₂H₄", "note": "1s of N in C3H10AlN2O, bonded to H, N and Al; its sort is unchecked against measurements", "r²SCAN": 402.75, "HSE06": 402.78, "PBEsol": 402.83}], "agreement": {"margin": 0.1, "all methods": {"on_each_member's_sign": {"agree": 2, "disagree": 0}, "on_each_pair's_order": {"agree": 1, "disagree": 0}}, "HSE06 against r²SCAN": {"on_each_member's_sign": {"agree": 2, "disagree": 0}, "on_each_pair's_order": {"agree": 1, "disagree": 0}, "mean_difference": 0.025, "mean_absolute_difference_as_percent_of_the_mean_size": 0.0, "mean_absolute_difference_in_changes_between_members_as_percent_of_their_mean_size": 1.1}, "PBEsol against r²SCAN": {"on_each_member's_sign": {"agree": 2, "disagree": 0}, "on_each_pair's_order": {"agree": 1, "disagree": 0}, "mean_difference": 0.045, "mean_absolute_difference_as_percent_of_the_mean_size": 0.0, "mean_absolute_difference_in_changes_between_members_as_percent_of_their_mean_size": 7.6}}}, {"quantity": "C 1s binding energy from the clean face's vacuum level, in eV", "methods_and_checks": ["Plane-wave PAW DFT in VASP 6.6.1, as the difference of total energies with and without a core hole, corrected on a surface for the hole's periodic images. Each functional takes the same structure, which r²SCAN+rVV10 in our DFT code relaxed, mostly from a learned potential's proposal. Each element's binding energies are tied to one measured line, so the functionals' agreement on their size shows little, and it's their changes between members that test them. The runs have a frozen core, and on our test molecules r²SCAN's 2p shifts of Al, Si, P and S were on average 6 to 7% larger than all-electron PySCF's, by up to 0.6 eV, and some metals' were off by as large a share or more. A small shift whose initial- and final-state parts nearly cancel can be off by a larger one. A member with unlike atoms of an element gives the sort that its note names. Unless the quantity names an element, that atom can be of another element from one member to the next, as the one that binds comes first. Outside metals each face has its own zero, its vacuum level, so a change of binding energy between faces includes that of their potentials, and spectra wouldn't show it as it stands. Members can differ in their site and coverage, and their own records have the known errors."], "members": [{"member": "NH₃", "note": "1s of C in C3H9AlNO, bonded to H, O and 2 C; its sort is unchecked against measurements", "r²SCAN": 290.95, "HSE06": 291.0, "PBEsol": 290.91}, {"member": "N₂H₄", "note": "1s of C in C3H10AlN2O, bonded to H, O and 2 C; its sort is unchecked against measurements", "r²SCAN": 290.9, "HSE06": 290.95, "PBEsol": 290.88}], "agreement": {"margin": 0.1, "all methods": {"on_each_member's_sign": {"agree": 2, "disagree": 0}, "on_each_pair's_order": {"agree": 0, "disagree": 0, "too_close_to_tell": 1}}, "HSE06 against r²SCAN": {"on_each_member's_sign": {"agree": 2, "disagree": 0}, "on_each_pair's_order": {"agree": 0, "disagree": 0, "too_close_to_tell": 1}, "mean_difference": 0.05, "mean_absolute_difference_as_percent_of_the_mean_size": 0.0, "mean_absolute_difference_in_changes_between_members_as_percent_of_their_mean_size": null}, "PBEsol against r²SCAN": {"on_each_member's_sign": {"agree": 2, "disagree": 0}, "on_each_pair's_order": {"agree": 0, "disagree": 0, "too_close_to_tell": 1}, "mean_difference": -0.03, "mean_absolute_difference_as_percent_of_the_mean_size": 0.0, "mean_absolute_difference_in_changes_between_members_as_percent_of_their_mean_size": null}}}, {"quantity": "shift from the substrate's own line, of a surface atom that the species has changed, in eV", "methods_and_checks": ["Plane-wave PAW DFT in VASP 6.6.1, as the difference of total energies with and without a core hole, corrected on a surface for the hole's periodic images. Each functional takes the same structure, which r²SCAN+rVV10 in our DFT code relaxed, mostly from a learned potential's proposal. Each element's binding energies are tied to one measured line, so the functionals' agreement on their size shows little, and it's their changes between members that test them. The runs have a frozen core, and on our test molecules r²SCAN's 2p shifts of Al, Si, P and S were on average 6 to 7% larger than all-electron PySCF's, by up to 0.6 eV, and some metals' were off by as large a share or more. A small shift whose initial- and final-state parts nearly cancel can be off by a larger one. A member with unlike atoms of an element gives the sort that its note names. Unless the quantity names an element, that atom can be of another element from one member to the next, as the one that binds comes first. Outside metals each face has its own zero, its vacuum level, so a change of binding energy between faces includes that of their potentials, and spectra wouldn't show it as it stands. Members can differ in their site and coverage, and their own records have the known errors."], "members": [{"member": "NH₃", "note": "1s of surface N bonded to 3 Al, and to Al of the species; its sort is unchecked against measurements", "r²SCAN": 0.12, "HSE06": 0.12, "PBEsol": 0.13}, {"member": "N₂H₄", "note": "1s of surface N bonded to 3 Al, and to Al of the species; its sort is unchecked against measurements", "r²SCAN": -0.24, "HSE06": -0.24, "PBEsol": -0.22}], "agreement": {"margin": 0.1, "all methods": {"on_each_member's_sign": {"agree": 2, "disagree": 0}, "on_each_pair's_order": {"agree": 1, "disagree": 0}}, "HSE06 against r²SCAN": {"on_each_member's_sign": {"agree": 2, "disagree": 0}, "on_each_pair's_order": {"agree": 1, "disagree": 0}, "mean_difference": 0.0, "mean_absolute_difference_as_percent_of_the_mean_size": 0.0, "mean_absolute_difference_in_changes_between_members_as_percent_of_their_mean_size": 0.0}, "PBEsol against r²SCAN": {"on_each_member's_sign": {"agree": 2, "disagree": 0}, "on_each_pair's_order": {"agree": 1, "disagree": 0}, "mean_difference": 0.015, "mean_absolute_difference_as_percent_of_the_mean_size": 8.3, "mean_absolute_difference_in_changes_between_members_as_percent_of_their_mean_size": 2.8}}}]}